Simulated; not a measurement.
{"formula": "Lu3AlO6", "space_group": "Cmc2_1", "property": "point defect", "of": {"defect": "Zr on Lu's site", "site": ["Lu", "4a", 0, 0.1023, 0]}, "method": {"name": "HSE06 supercell at one k-point, with the atoms held where r²SCAN left them after a search in PBEsol, and corrected for its size", "program": "VASP 6.6.1, with our DFT code for the band gap and the permittivities, and pydefect 0.10.1 for the correction"}, "notes": ["Where Zr has a partly filled d or f shell, its levels are less sure, since its structures and spins come from semilocal functionals, and a hybrid too can misplace such a shell.", "Only the nearest neighbours are listed, so longer bonds may be left out.", "The remaining notes are on the crystal's structure and ground state.", "The gap in r²SCAN is typically 20 to 30% too narrow, by our tests."], "caution": "Some of these results are doubtful; see the notes after them.", "values": {"host_band_gap_eV": 5.79, "stable_charges": [1, 0], "further_charges_may_be_stable": true, "transition_levels": [{"charges": "+1/0", "above_valence_band_eV": null, "below_conduction_band_eV": null}]}, "structure": {"cell": {"a": 8.642, "b": 10.806, "c": 5.269}, "sites": [["Lu", "4a", 0, 0.1023, 0], ["Lu", "8b", 0.192, 0.3947, 0.0486], ["Al", "4a", 0, 0.3049, 0.5818], ["O", "4a", 0, 0.2852, 0.2499], ["O", "4a", 0, 0.4572, 0.7091], ["O", "8b", 0.1553, 0.2367, 0.7508], ["O", "8b", 0.1609, 0.0178, 0.2749]], "relaxed_in": "r²SCAN", "starting_structure": "a calculated one from the Materials Project"}, "ground_state": {"method": "r²SCAN", "program": "our DFT code", "energy_above_hull_meV_per_atom": 30, "magnetic_order": "none"}, "notes_on_the_results": {"notes": ["Charges from +1 to −3 were calculated, in a supercell of 80 atoms whose images lie 10.1 Å apart. There, at one mean-value k-point, away from Γ, VASP relaxed 23 defect structures with PBEsol, and then, with r²SCAN, the best at each charge that the defect held. A relaxation stops, often at its first step in the second functional, once it is predicted to gain under 4 meV more in the first or 8 meV in the second, and that gain is counted. One that runs out of steps may have up to 50 meV left. The size correction (after Kumagai and Oba) uses a static permittivity of 12.8 to 13.6 by axis. Of two sites it is on the one that is lowest at a charge of +1, by 0.17 eV in PBEsol. Its other charges were started only there, and on another site its levels may differ.", "VASP then ran HSE06 on two of the defect's structures and on the perfect cell, with the atoms held. Those are the states that were stable in r²SCAN or might become so, with any other spin that lay lowest in PBEsol but that neither of the two could hold, and the hybrid hasn't tested any other charge. The valence-band top is the perfect cell's highest level, moved by r²SCAN's step from its k-point to the true top, and the gap of 5.8 eV is HSE06's by our DFT code.", "As the Fermi level rises through the gap, the defect's charge goes from +1 to 0. (+1/0) isn't settled: at a charge of 0, the study in r²SCAN, with self-interaction taken out, traps its electron, and the hybrid binds it less than that study does, and by under 0.6 eV if at all, on a structure from that study. It isn't known whether the defect can turn negative.", "Counting from the valence-band top, the study from r²SCAN's energies, in the same gap, has (+1/0) at 4.63 eV. That study's energy at a charge of 0 isn't plain r²SCAN's, whose self-interaction tends to spread a carrier. The trapped electron's energy is taken from its orbital, as calculated in the same structure without that carrier. Not all of that study's levels are settled.", "At a charge of +1, it has 7 O at 2.11 to 2.34 Å, where Lu had 7 O at 2.21 to 2.37 Å.", "With self-interaction taken out, the study in r²SCAN traps an electron 1.16 eV from the conduction-band bottom, at a charge of 0. Methods can differ by half an eV or more on such a carrier, even on one structure.", "These further numbers aren't settled. A state at a charge of 0 isn't counted, since a carrier is bound less than in r²SCAN with its self-interaction taken out. If it is counted, then by HSE06's own states, at +1 and 0, (+1/0) lies 0.47 eV below the conduction-band bottom.", "No starting structure put a second electron into the first one's distortion, so a state with two may lie lower than any here, which would deepen its level or add one.", "HSE06 often makes so wide a gap too narrow, by a few tenths of an eV or, in the widest, by over 2 eV, so levels may lie further from one edge or both than is given, and one just inside the true gap may be missed."], "on_the_method": {"known_error": "Twenty donors' levels were 0.13 eV from measured ones on average, but the eight deeper than 0.1 eV were 0.3 off and the worst 1.2."}}, "run_times": {"this_property": ["Our DFT code, r²SCAN single point (20 atoms, 48 k-points): 12 s on 4 vCPUs (AMD EPYC).", "Our DFT code, HSE06 single point with band energies (20 atoms, 36 k-points, bands at 1 k-point): 77 s on 16 vCPUs (AMD EPYC).", "Our DFT code, r²SCAN single point with band energies (20 atoms, 90 k-points, bands at 4 k-points): 28 s on 4 vCPUs (AMD EPYC).", "Our DFT code, r²SCAN DFPT Γ-point phonons, permittivity and Born charges with their ground state (20 atoms, 48 k-points, further k-points of its own for the field's response): 64 s on 16 vCPUs (AMD EPYC).", "pydefect, finite-size charge corrections, 33 runs: 2 to 4 s each on 4 vCPUs (AMD EPYC), summing to 95 s.", "Its runs, timed or not, include those on the perfect crystal, and the semilocal search for the defect's structures."]}}